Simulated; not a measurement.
{"step": "RhCl(PF3)* → Rh(PF3)* + Cl*", "face": "Rh(100)", "about": "Part of a network of reactions for the thermal atomic layer deposition of Rh on itself. The slab was cut from the crystal at rev-vdW-DF2's lattice (a = 3.811 Å), and is 7.6 Å thick, with its lowest 60% of atoms held. In rev-vdW-DF2 its surface energy is 14% above that of the lowest face that was tried, (111). In rev-vdW-DF2's tests of this slab with Cl, CO and an adatom, a finer k-mesh than the energies' moved an energy of adsorption by up to 0.01 eV (0.6%), a wider cell (where the site was the same) by 0.007 eV (0.4%), and more held layers by 0.02 eV (1.1%), where the percentages are of those energies' mean size.", "method": "Plane-wave PAW DFT in our DFT code. rev-vdW-DF2 made the structures and vibrations, from starts that learned potentials proposed, and r²SCAN+rVV10, optB88-vdW and RPBE are single points on those structures. optB88-vdW is close kin to rev-vdW-DF2, so their agreement shows little, and RPBE has no dispersion, so it binds large fragments too weakly. A star marks what is adsorbed. Each fragment is alone in its cell on a clean face, where a film that grows is crowded and rough. Energies are electronic, with no zero-point energy unless they say so. The slab is Rh80, with its lowest 48 atoms held, in a cell of 1.16 nm² by 25 Å, with a dipole correction. Its k-mesh is 2×2 shifted for structures and 3×3 for energies, which are extrapolated from a Gaussian smearing of 0.2 eV. Each energy had a search for lower electronic states. rev-vdW-DF2's also tested for a magnet, and the other methods have spin only where it found one. Wavenumbers are with the slab held still, so by the reduced mass the stretch of a bond to one of its atoms is too low, by up to about half where that atom is much the lighter. Reactants and products are each at their lowest found, and apart, from runs that aren't among those timed here. Atoms count as bonded within 1.22 times the sum of their covalent radii plus 0.1 Å, and hollows of different stacking aren't told apart.", "search": "The learned potential PET-MAD began 18 scans and 40 guesses with the bonds half made, and refined the lowest, which it also tried at 24 other places. Another learned potential climbed from 32 copies of the lowest tops. DFT tried 3 of the lowest paths, and a lower one may exist. Moves between sites and conformers are taken to be faster than the step. One calculator jumped between all these structures, which is the likely cause of any warning on its trajectory's energy.", "known_errors": ["Against 15 barriers of small molecules on Ru, Rh, Ir and NiAl, derived from measurements (three are those of functionals that match molecular beams, one of them RPBE), the mean absolute error was 0.41 eV (46% of the mean size) in rev-vdW-DF2, 0.50 (55%) in r²SCAN+rVV10, 0.35 (39%) in optB88-vdW and 0.16 (18%) in RPBE. On average rev-vdW-DF2 put the 7 from the gas 0.56 eV (77%) too low, the 5 splittings on the surface 0.29 eV (31%) too low and the 3 recombinations 0.28 eV (22%) too high. In rev-vdW-DF2, 29 differences between them of over 0.2 eV (0.87 on average) were 58% off, and 86% had the right sign. So rev-vdW-DF2 missed our pass mark (0.2 eV and 25%, with differences under 50% off and 85% right in sign). RPBE met it. Trends between faces are barely tested. No measured case had a halogen, a precursor or a large ligand, or was on Mo or a silicide.", "In all 26 whole reactions that were checked against tabulated enthalpies (of metal halides, carbonyls and RuO₄), all four methods put the way from the gaseous precursor to the film too far uphill, by a mean 1.6 to 1.9 eV a molecule (47% to 57% of the mean size). Their spread doesn't show this error, and how it's shared among the steps is unknown.", "A random 162 steps were searched again on PET-MAD alone, about three times as hard and from another seed. In rev-vdW-DF2 its top was over 0.1 eV lower (about 14% of a typical barrier) in 24, and that much higher in 11. Only 10 of the lower ones were converged saddles that lead to the products, and those were at most 0.5 eV lower.", "As a test of the program alone, VASP made r²SCAN+rVV10 single points on the same structures for 1099 steps of smaller fragments without spin. Its barriers differed from our DFT code's by a mean 0.004 eV (0.6% of their mean size), and by at most 0.03."], "outcome": "The top is a saddle that was converged on DFT's forces, with a negative curvature along its mode. DFT relaxations from its two sides gave the structures before and after it. Those could stop at 0.05 eV/Å, so either may be a shelf and no true minimum.", "top_above_the_reactants_eV": {"rev-vdW-DF2": 0.09, "r²SCAN+rVV10": 0.06, "optB88-vdW": 0.09, "RPBE": 0.13, "range": "0.07 eV, of values near zero (0.03 eV without RPBE)"}, "reaction_energy_eV": {"rev-vdW-DF2": -0.22, "r²SCAN+rVV10": -0.42, "optB88-vdW": -0.16, "RPBE": 0.15, "range": "0.57 eV, 240% of their mean size (0.26 eV without RPBE)", "signs": "differ, but only by RPBE's"}, "rates": {"about": "By transition-state theory, at kT/h over the highest in free energy of the top and the two sides, with no tunnelling, diffusion or count of equivalent paths. Where two fragments meet, a constant is per site, and is to be multiplied by both coverages. The adsorbate's atoms vibrate harmonically on a rigid slab, with imaginary modes and those under 50 cm⁻¹ raised to that, which understates the entropy of what is loosely bound.", "°C": [200, 300, 400], "forward": {"rev-vdW-DF2_zero_point_change_to_the_top_eV": -0.01, "rev-vdW-DF2_prefactor_over_the_top_at_300_°C_per_s": "1.8e+12", "log10_rate_constant_per_s": {"rev-vdW-DF2": [11.4, 11.5, 11.6], "r²SCAN+rVV10": [11.7, 11.8, 11.9], "optB88-vdW": [11.4, 11.5, 11.6], "RPBE": [11.0, 11.2, 11.4], "range": [0.7, 0.6, 0.5], "range_without_RPBE": [0.3, 0.3, 0.3]}}, "backward": {"rev-vdW-DF2_zero_point_change_to_the_top_eV": 0.02, "rev-vdW-DF2_prefactor_over_the_top_at_300_°C_per_s": "3.9e+12", "log10_rate_constant_per_s": {"rev-vdW-DF2": [9.1, 9.7, 10.1], "r²SCAN+rVV10": [7.3, 8.2, 8.8], "optB88-vdW": [9.8, 10.3, 10.6], "RPBE": [12.7, 12.7, 12.6], "range": [5.4, 4.5, 3.8], "range_without_RPBE": [2.5, 2.1, 1.8]}}}, "in_rev-vdW-DF2": {"apart": {"RhCl(PF3)*": "Rh to 4 Rh; Cl to 1 Rh", "Rh(PF3)*": "Rh to 4 Rh; P to 2 Rh", "Cl*": "Cl to 4 Rh"}, "along_the_path": {"before": {"eV_against_the_top_on_the_structures_mesh": -0.02, "parting_Rh1–Cl2_Å": 2.74, "bonded": "Rh to 4 Rh; Cl to 2 Rh"}, "top": {"eV_against_the_top_on_the_structures_mesh": 0.0, "parting_Rh1–Cl2_Å": 3.29, "bonded": "Rh to 4 Rh; Cl to 2 Rh"}, "after": {"eV_against_the_top_on_the_structures_mesh": -0.2, "parting_Rh1–Cl2_Å": 3.96, "bonded": "Rh to 4 Rh; Cl to 4 Rh"}}, "at_the_top": {"bonds_to_the_slab_Å": {"Rh1–Rh(s)": [2.57, 2.6, 2.6, 2.61], "Cl2–Rh(s)": [2.38, 2.39]}, "own_bonds_Å": {"Rh1–P4": 2.16, "F3–P4": 1.58, "P4–F5": 1.58, "P4–F6": 1.58}, "bader_charge_e": -0.42, "bader_charges_e": {"Rh1": -0.04, "Cl2": -0.4, "F3": -0.8, "P4": 2.41, "F5": -0.8, "F6": -0.79}, "work_function_eV": {"clean": 5.37, "with_it": 5.49}, "d_band_centre_of_the_bonded_atoms_when_clean_eV": -1.69, "largest_move_of_a_slab_atom_Å": 0.1, "wavenumbers_cm-1": "31i 21 36 42 95 104 129 150 185 189 236 260 335 345 487 797 810 810", "structure_Å": "Rh1 0.00 0.00 1.78; Cl2 -2.76 -1.77 1.97; F3 1.11 2.74 3.19; P4 1.20 1.16 3.15; F5 2.77 1.02 3.17; F6 0.96 0.92 4.70; Rh(s) -1.35 -1.43 0.08; Rh(s) -1.40 1.32 0.03; Rh(s) 1.33 -1.42 0.04; Rh(s) 1.34 1.33 0.04; Rh(s) -4.14 -1.40 0.06"}}, "notes_on_the_results": {"doubts": ["Rh(PF3)* has a ligand that touches its Rh only by another atom than the usual P, which is 3.16 Å away."]}, "run_times": ["a search for a fragment's poses with the learned potential PET-MAD (86 atoms): 580 s on 16 vCPUs (Intel Xeon).", "a search for a step's saddles with the learned potential PET-MAD (86 atoms): 732 s on 16 vCPUs (AMD EPYC).", "rev-vdW-DF2 search for a saddle and its ends in our DFT code, with the learned potential PET-MAD choosing the steps, 3 runs (86 atoms): 771 to 1,869 s each on 16 vCPUs (AMD EPYC, Intel Xeon).", "rev-vdW-DF2 relaxation of a slab in our DFT code (80 atoms): 67 s on 16 vCPUs (Intel Xeon).", "rev-vdW-DF2 single point on a slab in our DFT code, with a search for lower electronic states, 3 runs (80 to 86 atoms): 36 to 509 s each on 16 vCPUs (AMD EPYC).", "r²SCAN+rVV10 single point on a slab in our DFT code, with a search for lower electronic states, 2 runs (80 to 86 atoms): 157 to 312 s each on 16 vCPUs (AMD EPYC, Intel Xeon).", "optB88-vdW single point on a slab in our DFT code, with a search for lower electronic states, 2 runs (80 to 86 atoms): 129 to 132 s each on 16 vCPUs (Intel Xeon).", "RPBE single point on a slab in our DFT code, with a search for lower electronic states, 2 runs (80 to 86 atoms): 49 to 153 s each on 16 vCPUs (AMD EPYC, Intel Xeon).", "searches for saddles and their ends with a learned potential, and not DFT (86 atoms): 20 s on one shared H100.", "rev-vdW-DF2 force constants of an adsorbate by finite differences in our DFT code (86 atoms): 582 s on 16 vCPUs (AMD EPYC)."]}